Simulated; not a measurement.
{"material": "Mg₅Ga₂ on AlN(000-1)", "family": "contacts to nitride semiconductors", "design": {"semiconductor": "AlN", "face": "(000-1)", "contact": "Mg5Ga2"}, "name": "Mg₅Ga₂ on AlN(000-1)", "semiconductor": "AlN", "semiconductor_face": "(000-1)", "contact": "Mg5Ga2", "contact_structure": "relaxed from COD 1522852", "contact_space_group": "Ibam", "spin": "none, so any magnetic order is left out", "terminating_element": null, "segregated_element": null, "method": "Periodic cells of alternating semiconductor and contact, each with two interfaces and its own orientation of the contact, which takes the strain. The learned potential PET-MAD chose each cell's endings and arrangement. Our DFT code then relaxed all but the semiconductor's middle in r²SCAN (PAW, 480 eV). A barrier joins r²SCAN's Fermi level to the bulk's HSE06 band edges through the electrostatic potential in that middle, with spin–orbit coupling in the valence edge. It is the named face's, and the interface energy is the mean of that face's and the opposite one's. The interface energy is against the bulk semiconductor and the strained contact, whose strain energy is the learned potential's, at the chemical potentials given, which are in the middle of any range that is left free, and against the pure element for any added atoms. That with no reservoir has each cell at the potentials that favour it least, of those that the two crystals allow. A relaxation has settled once its forces are under 0.12 eV/Å and the next step promises under 0.03 eV, or once they are under 0.35 eV/Å and two steps have gained under 0.03 eV.", "check_against_measurements": {"summary": "This method failed its comparison with measurements on such contacts. Against published electron barriers of 13 contacts on GaN and AlN, it was 1.16 eV off (root mean square), though studies of n-type and p-type layers differ by more than that among themselves. Within one study, the difference between two contacts was 1.00 eV off, which is worse than the 0.42 eV of predicting none. AlGaN₂, BN, most compounds and interface energies are unchecked. That comparison came before the search was made to favour stoichiometric faces, and a rerun of most of its cases was still worse than predicting none. The calculated gaps of GaN and AlN are 3.15 and 5.61 eV, against a measured 3.43 (Liu et al., MRS Proceedings) and 6.02 (Physical Review B 82, 075208, 2010). So these values are this method's, and aren't known to be a real contact's.", "properties": {}}, "notes": ["with one cell, the barrier is that of the arrangement found, and another search could give a different one", "on this polar face the barrier is rough, as the potential's slope in the semiconductor's middle is followed in a straight line to the face", "every interface is clean and at 0 K; the search lets the outer 3 to 4 Å of each crystal mix, which for a reactive metal can take up most or all of the contact, as that may be only 11 Å thick", "the search is short and can miss the lowest arrangement, and the barriers have no image lowering or band bending", "the k-mesh is shifted to leave out the zone's centre, so states at a band's very edge aren't sampled; a negative barrier means that the Fermi level lies in the band, and its size is rough", "VASP supplied the band edges' small steps from the k-mesh to the true extrema, and the spin–orbit shift", "in choosing the cells, any more or less N than a stoichiometric face has was priced at whichever end of the semiconductor's range of chemical potentials favours it least", "the search could add or remove outer atoms, so the element that meets the contact needn't be the one that usually ends this face"], "electron_barrier_eV": 2.16, "hole_barrier_eV": 3.45, "hse06_band_gap_eV": 5.61, "interface_energy_J_per_m2": 1.42, "interface_energy_with_no_reservoir_J_per_m2": 1.48, "values_are": "means over the cells", "cells_without_a_result": 0, "barrier_standard_error_eV": 0.27, "barrier_standard_error_is": "from the 0.27 eV by which such a contact's cells usually scatter", "chemical_potentials_against_the_elements_eV": {"Al": -1.63, "N": -1.63, "Mg": -0.1, "Ga": -0.25}, "cells": [{"contact_face": "(121)", "contact_strains_percent": [5.9, -5.1], "area_angstrom2": 75.2, "formula": "Al81Ga17Mg37N81", "electron_barrier_eV": 2.16, "hole_barrier_eV": 3.45, "interface_energy_J_per_m2": 1.42, "rough_electron_barrier_at_the_opposite_face_eV": 2.5, "k_mesh": [4, 4, 1], "largest_force_eV_per_angstrom": 0.087, "relaxation_settled": true, "thickest_mixed_layer_angstrom": 0.0, "contact_atoms": 54, "contact_atoms_over_3.6_angstrom_from_the_semiconductors": 37, "structure_from_the_learned_potential": {"lattice_angstrom": [[6.212, 5.38, 0.0], [-4.659, 8.069, 0.0], [-1.947, 3.686, 37.598]], "species": ["Mg", "Mg", "Mg", "Mg", "Mg", "Mg", "Mg", "Mg", "Mg", "Mg", "Ga", "Ga", "Ga", "Ga", "Ga", "Al", "Al", "Al", "Al", "Al", "Al", "Al", "Al", "Al", "N", "N", "N", "N", "N", "N", "N", "N", "N", "Al", "Al", "Al", "Al", "Al", "Al", "Al", "Al", "Al", "N", "N", "N", "N", "N", "N", "N", "N", "N", "Al", "Al", "Al", "Al", "Al", "Al", "Al", "Al", "Al", "N", "N", "N", "N", "N", "N", "N", "N", "N", "Al", "Al", "Al", "Al", "Al", "Al", "Al", "Al", "Al", "N", "N", "N", "N", "N", "N", "N", "N", "N", "Al", "Al", "Al", "Al", "Al", "Al", "Al", "Al", "Al", "N", "N", "N", "N", "N", "N", "N", "N", "N", "Al", "Al", "Al", "Al", "Al", "Al", "Al", "Al", "Al", "N", "N", "N", "N", "N", "N", "N", "N", "N", "Al", "Al", "Al", "Al", "Al", "Al", "Al", "Al", "Al", "N", "N", "N", "N", "N", "N", "N", "N", "N", "Al", "Al", "Al", "Al", "Al", "Al", "Al", "Al", "Al", "N", "N", "N", "N", "N", "N", "N", "N", "N", "Al", "Al", "Al", "Al", "Al", "Al", "Al", "Al", "Al", "N", "N", "N", "N", "N", "N", "N", "N", "N", "Mg", "Mg", "Mg", "Mg", "Mg", "Mg", "Mg", "Ga", "Ga", "Ga", "Ga", "Mg", "Mg", "Mg", "Mg", "Mg", "Mg", "Mg", "Mg", "Mg", "Mg", "Ga", "Ga", "Ga", "Ga", "Mg", "Mg", "Mg", "Mg", "Mg", "Mg", "Mg", "Mg", "Mg", "Mg", "Ga", "Ga", "Ga", "Ga"], "cartesian_positions_angstrom": [[-1.842, 9.04, -15.341], [-1.322, 5.89, -15.332], [2.149, 9.559, -15.253], [5.022, 6.012, -15.194], [1.809, 6.085, -14.775], [0.861, 3.218, -14.387], [-0.35, 11.363, -13.726], [4.205, 8.677, -13.313], [-3.345, 6.975, -13.278], [0.014, 8.007, -13.175], [-0.087, 5.318, -12.858], [3.569, 5.914, -12.696], [-2.229, 9.552, -12.606], [-0.161, 1.276, -12.582], [1.777, 9.937, -12.526], [0.028, 10.739, -10.27], [-0.008, 5.389, -10.32], [3.064, 10.738, -10.291], [1.571, 8.126, -10.286], [-1.586, 8.107, -10.246], [1.575, 2.632, -10.25], [3.118, 5.402, -10.231], [-1.504, 2.624, -10.197], [-0.014, 0.042, -10.17], [-1.587, 6.286, -9.746], [1.544, 6.312, -9.721], [3.119, 3.58, -9.721], [0.034, 3.582, -9.701], [1.541, 11.68, -9.666], [3.158, 8.944, -9.676], [-0.006, 8.96, -9.664], [-3.117, 8.95, -9.571], [4.652, 6.259, -9.555], [-1.562, 6.278, -7.785], [1.546, 6.288, -7.778], [3.108, 3.584, -7.758], [0.012, 3.589, -7.758], [1.549, 11.659, -7.733], [3.121, 8.963, -7.744], [-0.001, 8.961, -7.737], [-3.107, 8.961, -7.683], [4.656, 6.271, -7.674], [-0.006, 5.386, -7.213], [3.108, 10.759, -7.195], [1.561, 8.072, -7.191], [-0.004, 10.757, -7.185], [3.083, 5.373, -7.18], [1.559, 2.698, -7.174], [-1.545, 8.055, -7.173], [-1.539, 2.699, -7.168], [1.552, 13.438, -7.139], [-3.102, 5.378, -5.268], [-1.546, 8.061, -5.258], [-0.001, 10.758, -5.262], [-1.547, 2.698, -5.254], [-0.002, 5.384, -5.28], [1.556, 8.068, -5.267], [0.0, -0.006, -5.238], [1.556, 2.696, -5.258], [3.094, 5.377, -5.261], [1.554, 11.648, -4.687], [-3.102, 8.966, -4.69], [3.108, 3.586, -4.686], [3.106, 8.966, -4.692], [-1.553, 6.271, -4.69], [0.003, 8.964, -4.692], [4.652, 6.277, -4.692], [0.004, 3.594, -4.69], [1.547, 6.276, -4.692], [1.553, 11.656, -2.781], [-3.106, 8.966, -2.781], [3.106, 3.586, -2.781], [3.106, 8.966, -2.781], [-1.553, 6.276, -2.781], [0.0, 8.966, -2.781], [4.659, 6.276, -2.781], [0.0, 3.586, -2.781], [1.553, 6.276, -2.781], [-3.106, 5.38, -2.193], [-1.553, 8.069, -2.193], [0.0, 10.759, -2.193], [-1.553, 2.69, -2.193], [0.0, 5.38, -2.193], [1.553, 8.069, -2.193], [0.0, 0.0, -2.193], [1.553, 2.69, -2.193], [3.106, 5.38, -2.193], [-3.106, 5.38, -0.294], [-1.553, 8.069, -0.294], [0.0, 10.759, -0.294], [-1.553, 2.69, -0.294], [0.0, 5.38, -0.294], [1.553, 8.069, -0.294], [0.0, 0.0, -0.294], [1.553, 2.69, -0.294], [3.106, 5.38, -0.294], [1.553, 11.656, 0.294], [-3.106, 8.966, 0.294], [3.106, 3.586, 0.294], [3.106, 8.966, 0.294], [-1.553, 6.276, 0.294], [0.0, 8.966, 0.294], [4.659, 6.276, 0.294], [0.0, 3.586, 0.294], [1.553, 6.276, 0.294], [1.553, 11.656, 2.193], [-3.106, 8.966, 2.193], [3.106, 3.586, 2.193], [3.106, 8.966, 2.193], [-1.553, 6.276, 2.193], [0.0, 8.966, 2.193], [4.659, 6.276, 2.193], [0.0, 3.586, 2.193], [1.553, 6.276, 2.193], [-3.106, 5.38, 2.781], [-1.553, 8.069, 2.781], [0.0, 10.759, 2.781], [-1.553, 2.69, 2.781], [0.0, 5.38, 2.781], [1.553, 8.069, 2.781], [0.0, 0.0, 2.781], [1.553, 2.69, 2.781], [3.106, 5.38, 2.781], [-3.104, 5.382, 4.669], [-1.555, 8.07, 4.668], [0.005, 10.766, 4.669], [-1.551, 2.687, 4.676], [-0.001, 5.376, 4.67], [1.557, 8.069, 4.668], [-0.002, 0.002, 4.671], [1.552, 2.69, 4.673], [3.107, 5.378, 4.672], [1.56, 11.662, 5.295], [-3.112, 8.965, 5.286], [3.107, 3.584, 5.285], [3.109, 8.97, 5.281], [-1.553, 6.275, 5.284], [-0.0, 8.971, 5.258], [4.657, 6.271, 5.297], [-0.0, 3.584, 5.293], [1.551, 6.272, 5.276], [0.003, 8.978, 7.125], [1.541, 6.269, 7.153], [3.111, 8.973, 7.162], [-3.115, 8.972, 7.165], [3.108, 3.579, 7.167], [-1.548, 6.275, 7.165], [-0.003, 3.58, 7.182], [4.646, 6.268, 7.184], [1.572, 11.668, 7.181], [1.544, 8.074, 7.731], [-1.546, 8.082, 7.748], [0.023, 10.76, 7.773], [3.082, 5.368, 7.793], [4.647, 8.058, 7.793], [1.559, 2.685, 7.795], [-0.004, 5.378, 7.798], [-3.092, 5.384, 7.818], [-0.002, 0.01, 7.838], [1.543, 8.104, 9.58], [-1.532, 8.104, 9.596], [0.056, 10.75, 9.635], [3.024, 5.337, 9.662], [4.65, 8.068, 9.672], [1.545, 2.696, 9.675], [-0.01, 5.341, 9.682], [-3.05, 5.362, 9.708], [-0.001, 0.06, 9.723], [-0.014, 3.557, 10.265], [1.525, 6.346, 10.344], [3.17, 3.537, 10.333], [3.054, 8.938, 10.33], [-1.531, 6.35, 10.361], [0.018, 8.974, 10.348], [-3.046, 8.962, 10.378], [4.565, 6.237, 10.385], [1.588, 11.666, 10.424], [0.031, 7.085, 11.704], [3.114, 7.203, 11.753], [4.558, 4.535, 11.821], [-1.676, 9.999, 11.858], [-2.988, 7.27, 11.864], [1.673, 9.912, 12.088], [-0.119, 3.331, 12.302], [2.062, 4.198, 13.672], [3.869, 8.795, 13.882], [-0.898, 8.218, 13.879], [1.561, 12.5, 13.968], [-0.426, 5.512, 14.486], [3.941, 6.033, 14.527], [1.346, 1.487, 14.58], [-0.397, 10.78, 14.948], [-3.253, 5.367, 15.557], [1.62, 7.975, 15.279], [-1.004, 2.814, 16.312], [1.661, 4.525, 16.396], [5.85, 5.056, 16.558], [-1.289, 8.044, 16.554], [-0.914, 5.323, 17.469], [1.047, 9.858, 17.438], [1.466, 1.714, 17.453], [3.5, 6.298, 17.511], [3.722, 3.542, 18.287], [-3.24, 6.482, 18.456], [0.939, 7.178, 18.399], [3.568, 8.796, 18.881], [0.782, 3.589, 19.334], [-0.362, 0.704, 19.462], [-1.601, 8.849, 19.775], [1.042, 10.415, 20.196], [-1.111, 5.729, 20.34], [2.92, 6.084, 20.327], [3.131, 3.388, 21.061], [-1.131, 2.674, 21.356], [0.874, 7.668, 21.243], [-3.433, 6.979, 21.264]]}, "structure_relaxed_in_r2scan": {"lattice_angstrom": [[6.212, 5.38, 0.0], [-4.659, 8.069, 0.0], [-1.928, 3.677, 37.55]], "species": ["Mg", "Mg", "Mg", "Mg", "Mg", "Mg", "Mg", "Mg", "Mg", "Mg", "Ga", "Ga", "Ga", "Ga", "Ga", "Al", "Al", "Al", "Al", "Al", "Al", "Al", "Al", "Al", "N", "N", "N", "N", "N", "N", "N", "N", "N", "Al", "Al", "Al", "Al", "Al", "Al", "Al", "Al", "Al", "N", "N", "N", "N", "N", "N", "N", "N", "N", "Al", "Al", "Al", "Al", "Al", "Al", "Al", "Al", "Al", "N", "N", "N", "N", "N", "N", "N", "N", "N", "Al", "Al", "Al", "Al", "Al", "Al", "Al", "Al", "Al", "N", "N", "N", "N", "N", "N", "N", "N", "N", "Al", "Al", "Al", "Al", "Al", "Al", "Al", "Al", "Al", "N", "N", "N", "N", "N", "N", "N", "N", "N", "Al", "Al", "Al", "Al", "Al", "Al", "Al", "Al", "Al", "N", "N", "N", "N", "N", "N", "N", "N", "N", "Al", "Al", "Al", "Al", "Al", "Al", "Al", "Al", "Al", "N", "N", "N", "N", "N", "N", "N", "N", "N", "Al", "Al", "Al", "Al", "Al", "Al", "Al", "Al", "Al", "N", "N", "N", "N", "N", "N", "N", "N", "N", "Al", "Al", "Al", "Al", "Al", "Al", "Al", "Al", "Al", "N", "N", "N", "N", "N", "N", "N", "N", "N", "Mg", "Mg", "Mg", "Mg", "Mg", "Mg", "Mg", "Ga", "Ga", "Ga", "Ga", "Mg", "Mg", "Mg", "Mg", "Mg", "Mg", "Mg", "Mg", "Mg", "Mg", "Ga", "Ga", "Ga", "Ga", "Mg", "Mg", "Mg", "Mg", "Mg", "Mg", "Mg", "Mg", "Mg", "Mg", "Ga", "Ga", "Ga", "Ga"], "cartesian_positions_angstrom": [[-1.89, 9.055, -15.302], [-1.314, 5.891, -15.324], [2.115, 9.582, -15.207], [5.026, 6.048, -15.168], [1.811, 6.126, -14.728], [0.822, 3.254, -14.342], [-0.32, 11.367, -13.668], [4.16, 8.668, -13.304], [-3.276, 6.902, -13.286], [-0.013, 8.036, -13.167], [-0.142, 5.351, -12.875], [3.564, 5.944, -12.696], [-2.27, 9.546, -12.583], [-0.16, 1.228, -12.567], [1.761, 9.934, -12.483], [0.032, 10.732, -10.338], [-0.012, 5.391, -10.355], [3.057, 10.733, -10.308], [1.57, 8.135, -10.315], [-1.59, 8.111, -10.262], [1.584, 2.628, -10.286], [3.123, 5.4, -10.263], [-1.51, 2.625, -10.228], [-0.016, 0.045, -10.185], [-1.591, 6.284, -9.736], [1.545, 6.31, -9.725], [3.123, 3.582, -9.722], [0.036, 3.577, -9.711], [1.537, 11.684, -9.665], [3.159, 8.946, -9.663], [-0.012, 8.959, -9.659], [-3.118, 8.952, -9.565], [4.647, 6.263, -9.553], [-1.564, 6.277, -7.805], [1.547, 6.287, -7.804], [3.111, 3.585, -7.791], [0.014, 3.586, -7.787], [1.545, 11.661, -7.759], [3.122, 8.961, -7.76], [-0.002, 8.962, -7.76], [-3.107, 8.962, -7.7], [4.654, 6.272, -7.691], [-0.005, 5.384, -7.206], [3.104, 10.76, -7.185], [1.561, 8.071, -7.18], [-0.004, 10.758, -7.176], [3.083, 5.374, -7.171], [1.562, 2.7, -7.168], [-1.545, 8.056, -7.161], [-1.536, 2.7, -7.156], [1.551, 13.44, -7.13], [-3.105, 5.379, -5.279], [-1.547, 8.062, -5.267], [-0.002, 10.759, -5.274], [-1.546, 2.698, -5.263], [-0.003, 5.383, -5.292], [1.554, 8.068, -5.277], [-0.001, -0.005, -5.247], [1.556, 2.697, -5.27], [3.094, 5.376, -5.271], [1.554, 11.649, -4.676], [-3.102, 8.968, -4.68], [3.108, 3.586, -4.676], [3.106, 8.966, -4.682], [-1.554, 6.271, -4.681], [0.002, 8.966, -4.681], [4.652, 6.278, -4.681], [0.005, 3.594, -4.68], [1.546, 6.277, -4.683], [1.553, 11.656, -2.781], [-3.106, 8.966, -2.781], [3.106, 3.586, -2.781], [3.106, 8.966, -2.781], [-1.553, 6.276, -2.781], [0.0, 8.966, -2.781], [4.659, 6.276, -2.781], [0.0, 3.586, -2.781], [1.553, 6.276, -2.781], [-3.106, 5.38, -2.193], [-1.553, 8.069, -2.193], [0.0, 10.759, -2.193], [-1.553, 2.69, -2.193], [0.0, 5.38, -2.193], [1.553, 8.069, -2.193], [0.0, 0.0, -2.193], [1.553, 2.69, -2.193], [3.106, 5.38, -2.193], [-3.106, 5.38, -0.294], [-1.553, 8.069, -0.294], [0.0, 10.759, -0.294], [-1.553, 2.69, -0.294], [0.0, 5.38, -0.294], [1.553, 8.069, -0.294], [0.0, 0.0, -0.294], [1.553, 2.69, -0.294], [3.106, 5.38, -0.294], [1.553, 11.656, 0.294], [-3.106, 8.966, 0.294], [3.106, 3.586, 0.294], [3.106, 8.966, 0.294], [-1.553, 6.276, 0.294], [0.0, 8.966, 0.294], [4.659, 6.276, 0.294], [0.0, 3.586, 0.294], [1.553, 6.276, 0.294], [1.553, 11.656, 2.193], [-3.106, 8.966, 2.193], [3.106, 3.586, 2.193], [3.106, 8.966, 2.193], [-1.553, 6.276, 2.193], [0.0, 8.966, 2.193], [4.659, 6.276, 2.193], [0.0, 3.586, 2.193], [1.553, 6.276, 2.193], [-3.106, 5.38, 2.781], [-1.553, 8.069, 2.781], [0.0, 10.759, 2.781], [-1.553, 2.69, 2.781], [0.0, 5.38, 2.781], [1.553, 8.069, 2.781], [0.0, 0.0, 2.781], [1.553, 2.69, 2.781], [3.106, 5.38, 2.781], [-3.105, 5.38, 4.678], [-1.557, 8.069, 4.679], [0.005, 10.766, 4.68], [-1.552, 2.688, 4.686], [-0.003, 5.375, 4.678], [1.556, 8.069, 4.682], [-0.004, -0.001, 4.678], [1.553, 2.691, 4.68], [3.104, 5.375, 4.678], [1.561, 11.661, 5.285], [-3.114, 8.968, 5.268], [3.108, 3.584, 5.276], [3.11, 8.97, 5.272], [-1.553, 6.273, 5.272], [-0.003, 8.971, 5.25], [4.654, 6.268, 5.278], [0.003, 3.585, 5.28], [1.55, 6.27, 5.264], [0.0, 8.976, 7.137], [1.539, 6.27, 7.16], [3.111, 8.971, 7.177], [-3.117, 8.974, 7.162], [3.115, 3.579, 7.178], [-1.556, 6.269, 7.172], [0.004, 3.581, 7.184], [4.643, 6.263, 7.179], [1.574, 11.664, 7.193], [1.542, 8.069, 7.698], [-1.557, 8.076, 7.712], [0.023, 10.76, 7.754], [3.08, 5.368, 7.777], [4.66, 8.051, 7.743], [1.565, 2.687, 7.774], [-0.007, 5.379, 7.777], [-3.095, 5.38, 7.802], [-0.003, 0.016, 7.794], [1.542, 8.114, 9.573], [-1.548, 8.096, 9.58], [0.072, 10.737, 9.652], [3.019, 5.343, 9.674], [4.662, 8.055, 9.637], [1.552, 2.697, 9.677], [-0.022, 5.353, 9.684], [-3.08, 5.339, 9.741], [-0.002, 0.061, 9.7], [-0.011, 3.562, 10.217], [1.513, 6.355, 10.302], [3.177, 3.534, 10.306], [3.09, 8.903, 10.221], [-1.547, 6.345, 10.332], [-0.006, 8.951, 10.244], [-3.052, 8.966, 10.334], [4.569, 6.238, 10.34], [1.582, 11.701, 10.352], [0.034, 7.142, 11.691], [3.126, 7.29, 11.74], [4.592, 4.544, 11.81], [-1.698, 10.015, 11.878], [-3.005, 7.255, 11.857], [1.578, 9.912, 12.784], [-0.135, 3.44, 12.272], [2.048, 4.21, 13.647], [3.882, 8.783, 13.912], [-0.848, 8.289, 13.862], [1.557, 12.545, 13.989], [-0.412, 5.568, 14.47], [3.925, 6.032, 14.526], [1.328, 1.524, 14.581], [-0.481, 10.826, 15.071], [-3.233, 5.378, 15.6], [1.648, 7.961, 15.414], [-1.019, 2.861, 16.346], [1.68, 4.541, 16.392], [5.843, 5.084, 16.559], [-1.295, 8.053, 16.532], [-0.889, 5.368, 17.495], [1.019, 9.905, 17.447], [1.47, 1.729, 17.441], [3.501, 6.348, 17.527], [3.746, 3.618, 18.315], [-3.241, 6.514, 18.46], [0.95, 7.226, 18.421], [3.576, 8.811, 18.911], [0.794, 3.586, 19.33], [-0.37, 0.733, 19.466], [-1.596, 8.901, 19.756], [1.049, 10.426, 20.19], [-1.104, 5.761, 20.331], [2.918, 6.085, 20.325], [3.124, 3.408, 21.064], [-1.125, 2.664, 21.352], [0.915, 7.683, 21.286], [-3.449, 6.988, 21.23]]}}], "notes_on_the_results": {"notes": ["the search could add or remove atoms at the chemical potentials given, as if from a reservoir, and the interface energy includes what that gained; had the two crystals been their only source, with pure elements left over, the same cells would give 1.48 J/m², or less if those elements reacted in turn"]}, "run_times": ["structure search with the learned potential PET-MAD (216 atoms): 963 s on 16 vCPUs (AMD EPYC).", "r²SCAN relaxation in our DFT code (216 atoms): 491 s on 16 vCPUs (Intel Xeon).", "r²SCAN single point in our DFT code (216 atoms): 1,422 s on 16 vCPUs (Intel Xeon)."]}